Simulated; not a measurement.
{"formula": "YAu11In", "space_group": "C2/m", "property": "electric field gradients and quadrupole couplings", "method": {"name": "r²SCAN", "program": "dft", "known_error": "These runs use's own PAW data, which differ from the ground state's."}, "notes": ["The gradients are for atoms at rest. Vzz is the tensor's principal value of largest size. A coupling is the size of eQVzz/h, for the isotope's tabulated quadrupole moment Q (Stone, IAEA, INDC(NDS)-0833, 2021). A site's number counts its element's sites in the structure's order.", "Spin–orbit coupling is left out, which can move the gradients at and beside Au and In. In our tests it moved some heavy elements' by next to nothing, and Bi's in Bi₂Se₃ by over half."], "caution": "Some of these results are doubtful; see the notes after them.", "values": {"sites": {"Y": {"Vzz_1e21_V_per_m2": 1.29, "asymmetry": 0.11}, "Au1": {"Vzz_1e21_V_per_m2": 7.91, "asymmetry": 0.17, "Vzz_axis": "at 40° to its shortest bond (to In)", "isotope": "197Au", "quadrupole_coupling_size_MHz": 105, "highest_NQR_line_MHz": 52.6}, "Au2": {"Vzz_1e21_V_per_m2": 16.9, "asymmetry": 0.94, "Vzz_axis": "at 73° to its shortest bond (to Au)", "isotope": "197Au", "quadrupole_coupling_size_MHz": 223, "highest_NQR_line_MHz": 127}, "Au3": {"Vzz_1e21_V_per_m2": -19.6, "asymmetry": 0.15, "Vzz_axis": "at 24° to its shortest bond (to Au)", "isotope": "197Au", "quadrupole_coupling_size_MHz": 259, "highest_NQR_line_MHz": 130}, "Au4": {"Vzz_1e21_V_per_m2": -13.9, "asymmetry": 1.0, "isotope": "197Au", "quadrupole_coupling_size_MHz": 184, "highest_NQR_line_MHz": 106}, "In": {"Vzz_1e21_V_per_m2": -7.61, "asymmetry": 0.13, "isotope": "115In", "quadrupole_coupling_size_MHz": 142, "highest_NQR_line_MHz": 23.7}}}, "structure": {"cell": {"a": 5.579, "b": 12.93, "c": 7.487, "beta": 111.23}, "sites": [["Y", "2a", 0, 0, 0], ["Au", "2c", 0, 0, 0.5], ["Au", "4e", 0.25, 0.25, 0], ["Au", "8j", 0.0986, 0.3939, 0.2109], ["Au", "8j", 0.1617, 0.1722, 0.3345], ["In", "2d", 0, 0.5, 0.5]], "relaxed_in": "r²SCAN", "starting_structure": "a guess, made by putting other elements into a known structure and scaling its cell"}, "ground_state": {"method": "r²SCAN", "program": "dft", "energy_above_hull_meV_per_atom": 78, "magnetic_order": "none"}, "notes_on_the_results": {"notes": ["By Löwdin's projections in the DFT code, Au2's d orbitals hold 9.73 electrons, and dxy + dx²−y² − (dxz + dyz)/2 − dz² is −0.01, with z along the axis of Vzz; Au3's d orbitals hold 9.73 electrons, and dxy + dx²−y² − (dxz + dyz)/2 − dz² is +0.03, with z along the axis of Vzz; Au4's d orbitals hold 9.77 electrons, and dxy + dx²−y² − (dxz + dyz)/2 − dz² is +0.01, with z along the axis of Vzz. These counts move charge from anions to cations, so they compare only between sites with like neighbours, and to about 0.03 electron. A positive imbalance makes Vzz more positive, but uneven p orbitals, which aren't counted, often outweigh it.", "The gradient at Au1, Au2, Au3 and Au4 is less sure than the known error says. Those of linear gold(I) were 11 to 38% too small, and those of square-planar gold(III) up to 1.9 mm/s off, most of all where the measured one is near zero.", "At Y and In, a coarser mesh of k-points may change the gradient by up to a quarter, or by 0.04 × 10²¹ V/m² where it is small.", "Where the asymmetry is near 1, Vzz's sign and axis say little."]}, "run_times": {"this_property": ["r²SCAN single point with electric field gradients (13 atoms, 756 k-points): 83 s on 16 vCPUs (Intel Xeon).", "r²SCAN single point with electric field gradients on a coarser k-mesh as a check (13 atoms, 384 k-points): 62 s on 4 vCPUs (Intel Xeon).", "r²SCAN single point (13 atoms, 384 k-points): 28 s on 16 vCPUs (Intel Xeon).", "Together these used 34 vCPU-minutes."]}}